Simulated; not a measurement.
{"formula": "BaAl2", "space_group": "Fd-3m", "property": "vacancy", "of": {"defect": "Al vacancy", "charge": 0}, "method": {"name": "r²SCAN supercell, relaxed in a fixed cell", "program": "dft", "known_error": "In 25 pure metals the vacancy's energy was 0.3 eV from the measured one on average and up to 1.1 eV off; no alloy or metallic compound was checked, and of magnetic compounds only two oxides, whose O vacancies were 0.3 and 0.9 eV too high."}, "notes": ["The remaining notes are on the crystal's structure and ground state.", "A real form can lie above another if it is made at high pressure or temperature. DFT can also misrank two forms, as r²SCAN puts rutile above anatase, and hcp Co above bcc."], "caution": "The crystal's structure or ground state is in some doubt; see the notes after the results.", "values": {"formation_energy_with_its_atom_put_in_its_element_eV": null, "element_as": null, "change_of_net_moment_muB": null}, "structure": {"origin_choice": 2, "cell": {"a": 8.505}, "sites": [["Ba", "8a", 0.125, 0.125, 0.125], ["Al", "16d", 0.5, 0.5, 0.5]], "relaxed_in": "r²SCAN", "starting_structure": "a calculated one from the Materials Project"}, "ground_state": {"method": "r²SCAN", "program": "dft", "energy_above_hull_meV_per_atom": 59, "magnetic_order": "none"}, "notes_on_the_results": {"notes": ["Its energy isn't settled. Of the 35 atoms over 5.2 Å away, it moves 4 by more than the 0.5 Å that is allowed. The largest such move is Al's 0.53 Å, so the supercell may be too small for it, or the crystal unstable. In a supercell of 48 atoms that repeats every 12.0 Å, the calculation gave 0.59 eV for the vacancy, against fcc Al (space group Fm-3m). A lone vacancy's energy in this crystal may be very different, so nothing here counts as a value. A learned potential (PET-OMat) gave DFT its first guess.", "The remaining notes are on the crystal's structure and ground state.", "Another structure of this formula, one built by analogy with a form of SrAl₂, in space group P4/nmm, lies 54 meV per atom below the crystal."]}, "run_times": {"this_property": ["The learned potential PET-OMat, relaxations of a supercell with a vacancy (47 atoms, 1 defect position): 23 s on 16 vCPUs (Intel Xeon).", "r²SCAN relaxation in a fixed cell, 4 runs (16 k-points): from 13 s (47 atoms, 8 steps) to 31 s (47 atoms, 7 steps) on 16 vCPUs, summing to 78 s.", "r²SCAN single point, 2 runs (6 atoms): 5 s (128 k-points) and 8 s (10×10×10 k-mesh) on 4 vCPUs (Intel Xeon).", "r²SCAN single point, 2 runs (47 atoms): 12 s (16 k-points) and 1.7 min (5×5×5 k-mesh) on 16 vCPUs (Intel Xeon).", "Together these used 58 vCPU-minutes.", "Its runs, timed or not, include those on the perfect crystal, but not any shared ones behind its element's energy."]}}